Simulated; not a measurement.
{"formula": "Sr2PN3", "space_group": "Cmce", "property": "refractive index and optical absorption", "method": {"name": "r²SCAN by independent particles, moved to HSE06's gap, without excitons, local fields, phonons or spin–orbit coupling", "program": "dft", "known_error": "In our tests on 54 crystals with direct gaps over 1.2 eV, it missed the refractive index measured below the gap by 3% on average, while Abbe numbers were about a quarter too high, and absorption near the edge was often only half the measured."}, "notes": ["The onsets share the error of HSE06's gap. In our tests on 150 semiconductors to which it gave 1 to 4 eV, HSE06 missed the measured gap by 0.3 eV on average, and was up to about 1 eV too narrow in ionic ones.", "Coordinates of k are in the reciprocal axes of the conventional cell.", "The remaining notes are on the crystal's structure and ground state.", "The gap in r²SCAN is typically 20 to 30% too narrow, by our tests."], "structure": {"cell": {"a": 5.358, "b": 10.848, "c": 11.928}, "sites": [["Sr", "8f", 0, 0.0568, 0.1424], ["Sr", "8f", 0, 0.1395, 0.5756], ["P", "8f", 0, 0.2424, 0.3317], ["N", "8e", 0.25, 0.2801, 0.25], ["N", "8f", 0, 0.0946, 0.3591], ["N", "8f", 0, 0.165, 0.9387]], "relaxed_in": "r²SCAN", "starting_structure": "a calculated one from the Alexandria database"}, "values": {"refractive_index_at_long_wavelengths": 2.14, "electronic_permittivity": 4.56, "refractive_index_at_589_nm": 2.2, "refractive_index_at_589_nm_by_polarisation": {"along a": 2.15, "along b": 2.23, "along c": 2.22}, "birefringence_at_long_wavelengths": 0.062, "birefringence_at_589_nm": 0.082, "abbe_number": 23, "onset_of_direct_absorption_at_1_per_μm_eV": 3.72, "onset_above_band_gap_eV": 0.33, "onset_of_direct_absorption_at_10_per_μm_eV": 4.16, "direct_absorption_at_589_nm_per_μm": 0, "efficiency_of_an_ideal_solar_cell_0.5_μm_thick_by_direct_absorption_percent": 0.5}, "ground_state": {"method": "r²SCAN", "program": "dft", "energy_above_hull_meV_per_atom": 0, "magnetic_order": "none"}, "notes_on_the_results": {"notes": ["Every transition is moved up by 0.74 eV, which makes the least direct gap 3.53 eV, as in HSE06. The band gap in HSE06 is 3.39 eV, and without phonons nothing is absorbed between the two.", "The transition across r²SCAN's least direct gap, at the zone-boundary point k = (0, 1, 0), is forbidden or nearly so: its Kane energy 2|p|²/m is under 0.01 eV. The first transition at that point whose mean Kane energy is 1 eV or more lies 0.26 eV higher.", "Some polarisation reaches 1 per μm at 3.67 eV, and at 4.08 eV all of them do, a spread of 0.41 eV. By axis, it is first reached at 4.08 eV along a, 3.75 eV along b and 3.67 eV along c.", "Up to 11 eV, the mean ε₂, smoothed, has a peak of 5.6 at 7.5 eV."]}, "run_times": {"this_property": ["HSE06 single point with band energies (24 atoms, 30 k-points, bands at 2 k-points): 55 s on 16 vCPUs (AMD EPYC).", "r²SCAN single point with independent-particle optics, 2 runs (24 atoms, 48 k-points): 20 s (1 k-point for the optics, 79 empty bands) and 7.0 min (114 empty bands) on 4 vCPUs (AMD EPYC).", "Together these used 44 vCPU-minutes."]}}